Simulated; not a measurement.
{"formula": "C16H18Cu4I4N6", "space_group": "P-1", "property": "electric field gradients and quadrupole couplings", "method": {"name": "r²SCAN+rVV10", "program": "dft", "known_error": "In our tests on 74 crystals, 83 quadrupole couplings of various elements lay typically 10% from the measured ones, and within 25% four times in five, though small ones can be far off."}, "notes": ["The gradients are for atoms at rest. Vzz is the tensor's principal value of largest size. A coupling is the size of eQVzz/h, for the isotope's tabulated quadrupole moment Q (Stone, IAEA, INDC(NDS)-0833, 2021). A site's number counts its element's sites in the structure's order.", "Spin–orbit coupling is left out, which can move the gradients at and beside I. In our tests it moved some heavy elements' by next to nothing, and Bi's in Bi₂Se₃ by over half.", "Our tests had no ²H, and no ¹⁴N in a molecule. Where water or a CH₃, NH₃ or NH₄ group turns, a measured coupling is an average, and can be far smaller.", "The remaining notes are on the crystal's structure and ground state.", "r²SCAN binds monovalent Cu in halides too weakly against divalent Cu and the metal, by 0.3 to 0.5 eV for each Cu atom in our tests against measurement. So it makes the real CuCl, CuBr and CuI unstable, and halides with less Cu too stable.", "r²SCAN+rVV10 puts Cu's and Ag's filled d levels too high, so such a compound's gap is typically 0.6 to 1.1 eV too narrow, and can close."], "caution": "Some of these results are doubtful; see the notes after them.", "structure": {"cell": {"a": 7.651, "b": 7.549, "c": 11.117, "alpha": 104.32, "beta": 104.78, "gamma": 96.83}, "sites": [["Cu", "2i", 0.0096, 0.4228, 0.0908], ["Cu", "2i", 0.1345, 0.7925, 0.209], ["C", "2i", 0.1565, 0.1192, 0.4471], ["C", "2i", 0.1765, 0.2811, 0.5537], ["C", "2i", 0.2189, 0.7431, 0.7435], ["C", "2i", 0.2787, 0.8704, 0.6678], ["C", "2i", 0.2931, 0.8353, 0.8856], ["C", "2i", 0.4353, 0.9891, 0.1473], ["C", "2i", 0.464, 0.9605, 0.9334], ["C", "2i", 0.4877, 0.9317, 0.7088], ["N", "2i", 0.1405, 0.9913, 0.36], ["N", "2i", 0.2017, 0.7955, 0.9649], ["N", "2i", 0.2742, 0.8722, 0.0969], ["H", "2i", 0.0693, 0.7004, 0.7168], ["H", "2i", 0.1644, 0.4011, 0.5157], ["H", "2i", 0.0717, 0.2619, 0.6027], ["H", "2i", 0.2158, 0.9933, 0.6853], ["H", "2i", 0.2305, 0.7985, 0.5638], ["H", "2i", 0.275, 0.6153, 0.7239], ["H", "2i", 0.3133, 0.3078, 0.6236], ["H", "2i", 0.4488, 0.1882, 0.3216], ["H", "2i", 0.4715, 0.9655, 0.338], ["I", "2i", 0.2128, 0.3296, 0.9268], ["I", "2i", 0.2804, 0.5415, 0.3122]], "relaxed_in": "r²SCAN+rVV10", "starting_structure": "a measured one from the Crystallography Open Database"}, "values": {"sites": {"Cu1": {"Vzz_1e21_V_per_m2": -4.63, "asymmetry": 0.57, "Vzz_axis": "towards a neighbouring N", "isotope": "63Cu", "quadrupole_coupling_size_MHz": 24.6, "highest_NQR_line_MHz": 13.0}, "Cu2": {"Vzz_1e21_V_per_m2": 4.79, "asymmetry": 0.9, "Vzz_axis": "at 74° to its shortest bond (to N)", "isotope": "63Cu", "quadrupole_coupling_size_MHz": 25.5, "highest_NQR_line_MHz": 14.4}, "C1": {"Vzz_1e21_V_per_m2": -3.75, "asymmetry": 0.03}, "C2": {"Vzz_1e21_V_per_m2": 2.24, "asymmetry": 0.08}, "C3": {"Vzz_1e21_V_per_m2": 0.87, "asymmetry": 0.98}, "C4": {"Vzz_1e21_V_per_m2": -0.97, "asymmetry": 0.92}, "C5": {"Vzz_1e21_V_per_m2": 3.21, "asymmetry": 0.58}, "C6": {"Vzz_1e21_V_per_m2": 3.17, "asymmetry": 0.6}, "C7": {"Vzz_1e21_V_per_m2": 2.83, "asymmetry": 0.18}, "C8": {"Vzz_1e21_V_per_m2": 1.04, "asymmetry": 0.51}, "N1": {"Vzz_1e21_V_per_m2": -5.39, "asymmetry": 0.02, "isotope": "14N", "quadrupole_coupling_size_MHz": 2.66, "highest_NQR_line_MHz": 2.01}, "N2": {"Vzz_1e21_V_per_m2": -7.81, "asymmetry": 0.56, "isotope": "14N", "quadrupole_coupling_size_MHz": 3.86, "highest_NQR_line_MHz": 3.44}, "N3": {"Vzz_1e21_V_per_m2": -7.73, "asymmetry": 0.57, "isotope": "14N", "quadrupole_coupling_size_MHz": 3.82, "highest_NQR_line_MHz": 3.41}, "H1": {"Vzz_1e21_V_per_m2": 2.66, "asymmetry": 0.05, "isotope": "2H", "quadrupole_coupling_size_MHz": 0.184, "highest_NQR_line_MHz": 0.14}, "H2": {"Vzz_1e21_V_per_m2": 2.68, "asymmetry": 0.05, "isotope": "2H", "quadrupole_coupling_size_MHz": 0.185, "highest_NQR_line_MHz": 0.141}, "H3": {"Vzz_1e21_V_per_m2": 2.67, "asymmetry": 0.04, "isotope": "2H", "quadrupole_coupling_size_MHz": 0.185, "highest_NQR_line_MHz": 0.14}, "H4": {"Vzz_1e21_V_per_m2": 2.7, "asymmetry": 0.02, "isotope": "2H", "quadrupole_coupling_size_MHz": 0.186, "highest_NQR_line_MHz": 0.141}, "H5": {"Vzz_1e21_V_per_m2": 2.7, "asymmetry": 0.02, "isotope": "2H", "quadrupole_coupling_size_MHz": 0.187, "highest_NQR_line_MHz": 0.141}, "H6": {"Vzz_1e21_V_per_m2": 2.69, "asymmetry": 0.02, "isotope": "2H", "quadrupole_coupling_size_MHz": 0.186, "highest_NQR_line_MHz": 0.14}, "H7": {"Vzz_1e21_V_per_m2": 2.65, "asymmetry": 0.06, "isotope": "2H", "quadrupole_coupling_size_MHz": 0.183, "highest_NQR_line_MHz": 0.14}, "H8": {"Vzz_1e21_V_per_m2": 2.62, "asymmetry": 0.02, "isotope": "2H", "quadrupole_coupling_size_MHz": 0.181, "highest_NQR_line_MHz": 0.137}, "H9": {"Vzz_1e21_V_per_m2": 2.68, "asymmetry": 0.04, "isotope": "2H", "quadrupole_coupling_size_MHz": 0.186, "highest_NQR_line_MHz": 0.141}, "I1": {"Vzz_1e21_V_per_m2": 33.6, "asymmetry": 0.28, "isotope": "127I", "quadrupole_coupling_size_MHz": 559, "highest_NQR_line_MHz": 165}, "I2": {"Vzz_1e21_V_per_m2": 28.2, "asymmetry": 0.66, "isotope": "127I", "quadrupole_coupling_size_MHz": 469, "highest_NQR_line_MHz": 131}}}, "ground_state": {"method": "r²SCAN+rVV10", "program": "dft", "energy_above_hull_meV_per_atom": 229, "magnetic_order": "none"}, "notes_on_the_results": {"notes": ["By Löwdin's projections, Cu1's d orbitals hold 9.82 electrons, and dxy + dx²−y² − (dxz + dyz)/2 − dz² is +0.04, with z along the axis of Vzz; Cu2's d orbitals hold 9.75 electrons, and dxy + dx²−y² − (dxz + dyz)/2 − dz² is 0.00, with z along the axis of Vzz. These counts move charge from anions to cations, so they compare only between sites with like neighbours, and to about 0.03 electron. A positive imbalance makes Vzz more positive, but uneven p orbitals, which aren't counted, often outweigh it.", "Where the asymmetry is near 1, Vzz's sign and axis say little."]}, "run_times": {"this_property": ["r²SCAN+rVV10 single point with electric field gradients (48 atoms, 96 k-points): 63 s on 16 vCPUs (AMD EPYC).", "r²SCAN+rVV10 single point (48 atoms, 96 k-points): 81 s on 16 vCPUs (AMD EPYC).", "Together these used 38 vCPU-minutes."]}}